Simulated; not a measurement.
{"formula": "GdMo2SbO9", "space_group": "C2/c", "property": "orbital make-up of the electronic states", "method": {"name": "r²SCAN, with Löwdin's projections of the states", "program": "our DFT code", "known_error": "In our tests on 61 crystals, our DFT code and VASP agreed within 0.05 eV on a centre and 1 point on a share nine times in ten, but another choice of orbitals often changes a share by 10 to 60% of itself, and typically moves a centre by 0.1 eV, or by 0.3 for an early metal's d and 0.7 for a metal's p."}, "notes": ["Our DFT code projects the states on free atoms' orbitals, made orthogonal by Löwdin's method, and our own script averages over energy, so counts and shares are approximate.", "A shell's centre is the mean energy of the middle 80% of its filled states, over all its element's atoms, and its marks are the means around their 10% and 90% points. Its count includes its share of the bonds, so a formally empty shell has one too.", "What a shell has below the lowest energy that is counted, as in the 2s bands of N, O and F, is left out, so its count can be short.", "r²SCAN puts Gd's filled 4f states about 3 eV too high, and its empty ones too low.", "Energies are from the valence-band top, and states are counted down to −12 eV, or −17 for Sb 5s. A shell may have gaps between its marks, so its centre is a mean and needn't be a level. Weight in a distant band can pull a mark far out, and the centre too.", "The shares of the highest filled and the lowest empty state are means over any states that are degenerate with them. Those within 0.3 eV can differ, since a flatter band nearby can outweigh that state.", "The rest of the states lies in shells that aren't named, such as most elements' outer s, or in no orbital, as between the atoms. Most metals' empty p shells aren't projected on, so their neighbours' counts and shares take in part of that weight.", "The d shell of Gd is wide enough to take in part of the neighbours' states, so its weight in the filled states can be too high.", "These states are calculated without spin–orbit coupling, which would split Gd 4f and Sb 5p.", "The remaining notes are on the crystal's structure and ground state.", "In a wide-gap oxide of Ti, V, Nb, Ta, Mo or W, the gap in r²SCAN is typically 0 to 15% below the measured edge of absorption, by our tests.", "r²SCAN can choose the wrong magnetic order, or give one to a crystal that really has none."], "caution": "The crystal's structure or ground state is in some doubt; see the notes after the results.", "values": {"filled_shells": {"Gd 5d": {"electrons_per_atom": 1.1, "centre_eV": -3.39, "lower_mark_eV": -5.0, "upper_mark_eV": -1.6}, "Gd 4f": {"electrons_per_atom": 7.0, "centre_eV": -2.63, "lower_mark_eV": -3.1, "upper_mark_eV": -2.1}, "Mo 4d": {"electrons_per_atom": 3.4, "centre_eV": -4.26, "lower_mark_eV": -5.1, "upper_mark_eV": -2.9}, "Sb 5s": {"electrons_per_atom": 1.5, "centre_eV": -5.62, "lower_mark_eV": -8.6, "upper_mark_eV": -0.3}, "Sb 5p": {"electrons_per_atom": 1.5, "centre_eV": -3.11, "lower_mark_eV": -5.4, "upper_mark_eV": -0.2}, "O 2p": {"electrons_per_atom": 4.8, "centre_eV": -2.59, "lower_mark_eV": -4.9, "upper_mark_eV": -0.9}}, "shares_within_0.3_eV_of_the_valence_band_top_percent": {"O 2p": 53, "Sb 5p": 22, "Sb 5s": 19, "Mo 4d": 2, "Gd 5d": 1, "the rest": 3}, "shares_within_0.3_eV_of_the_conduction_band_bottom_percent": {"Mo 4d": 51, "O 2p": 28, "Gd 5d": 6, "Sb 5p": 5, "Gd 4f": 4, "the rest": 6}, "shares_of_the_highest_filled_state_percent": {"O 2p": 55, "Sb 5p": 22, "Sb 5s": 18, "Mo 4d": 2, "the rest": 3}, "shares_of_the_lowest_empty_state_percent": {"Mo 4d": 52, "O 2p": 23, "Gd 5d": 10, "Sb 5p": 8, "the rest": 6}, "other_spins_edge_below_the_valence_band_top_eV": 0.0, "other_spins_edge_above_the_conduction_band_bottom_eV": 0.02, "top_and_bottom_have_opposite_spins": false}, "structure": {"cell": {"a": 12.985, "b": 14.243, "c": 10.792, "beta": 123.8}, "sites": [["Gd", "4e", 0, 0.1252, 0.25], ["Gd", "4e", 0, 0.6725, 0.25], ["Mo", "8f", 0.1537, 0.1063, 0.0272], ["Mo", "8f", 0.2468, 0.1877, 0.6964], ["Sb", "8f", 0.1348, 0.4835, 0.5353], ["O", "8f", 0.0183, 0.4422, 0.6005], ["O", "8f", 0.0798, 0.0156, 0.8999], ["O", "8f", 0.0838, 0.213, 0.9367], ["O", "8f", 0.1197, 0.2625, 0.2757], ["O", "8f", 0.1371, 0.0876, 0.1771], ["O", "8f", 0.1404, 0.1638, 0.5075], ["O", "8f", 0.18, 0.2677, 0.7559], ["O", "8f", 0.1886, 0.4083, 0.9248], ["O", "8f", 0.2105, 0.4221, 0.1998]], "relaxed_in": "r²SCAN", "starting_structure": "a calculated one from the Materials Project"}, "ground_state": {"method": "r²SCAN", "program": "our DFT code", "energy_above_hull_meV_per_atom": 0, "magnetic_order": "ferromagnetic", "kind_of_order_is_decided_in_this_method": false}, "notes_on_the_results": {"notes": ["The remaining notes are on the crystal's structure and ground state.", "The magnetic order is undecided, since the lowest states are too close to rank with confidence."]}, "run_times": {"this_property": ["Our DFT code, r²SCAN single point with density of states (52 atoms, 3×3×3 k-mesh, 7×7×7 k-mesh for the density of states, spin-polarised): 8.1 min on 16 vCPUs (AMD EPYC)."]}}